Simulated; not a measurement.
{"formula": "Zr6P2O", "space_group": "C2/m", "property": "relaxed structure and formation energy", "method": {"name": "r²SCAN", "program": "dft", "known_error": "On compounds other than oxides and halides in our tests, it missed measured formation enthalpies by 0.06 eV per atom and volumes by 1.6% on average. Its competing phases and elements may have used any of our builds. Put on one zero, their energies agreed within 0.13 meV per atom in nine of ten, but about one magnetic run in fifty ended in another state."}, "notes": ["A learned potential took the relaxation's first steps, and DFT finished it. No distortion of lower symmetry was looked for, except any that an order of spins or orbitals brings, so the crystal may be unstable against one.", "The hull is built from a list of measured and predicted phases of these elements, in the same method. Most of those were relaxed by a learned potential and then loosely by DFT, which in a few left the potential's cell as it was.", "In our tests the cohesive energies of 22 transition metals missed by 0.4 eV per atom on average, and a compound carries its elements' errors in proportion.", "The states at the Fermi level are averaged over about 0.1 eV.", "A label such as Zr1 counts that element's sites, in the structure's order.", "The formation energy is relative to ω-Zr (lower in r²SCAN than its usual form), black P (measured enthalpies usually start from red P or else from white P, which lies higher) and O₂ molecules.", "Our list of phases has no other structure of this formula, so none was compared.", "The relaxed crystal is itself among the listed phases, one from the Materials Project."], "structure": {"cell": {"a": 10.82, "b": 3.531, "c": 8.378, "beta": 91.97}, "sites": [["Zr", "4i", 0.0625, 0, 0.7457], ["Zr", "4i", 0.3594, 0, 0.5587], ["Zr", "4i", 0.3622, 0, 0.9509], ["P", "4i", 0.2474, 0, 0.2506], ["O", "2a", 0, 0, 0]], "relaxed_in": "r²SCAN", "before_relaxation": {"source": "a calculated one from the Materials Project", "space_group": "C2/m", "cell": {"a": 10.816, "b": 3.532, "c": 8.378, "beta": 91.96}, "sites": [["Zr", "4i", 0.0628, 0, 0.7457], ["Zr", "4i", 0.3596, 0, 0.5588], ["Zr", "4i", 0.3622, 0, 0.951], ["P", "4i", 0.2472, 0, 0.2503], ["O", "2a", 0, 0, 0]]}}, "values": {"formation_energy_eV_per_atom": -1.439, "energy_above_hull_meV_per_atom": 24, "cohesive_energy_eV_per_atom": 6.3, "band_gap_eV": 0.0, "states_at_fermi_level_per_eV_per_atom": 0.53, "unenhanced_sommerfeld_coefficient_mJ_per_K2_per_mol_of_atoms": 1.24, "density_g_per_cm3": 6.49, "volume_Å3_per_atom": 17.77, "magnetic_order": "none", "dimensions_of_bonding": 3, "is_polar": false, "nearest_neighbours_Å": {"Zr–O": 2.26, "Zr–P": 2.67}, "neighbours": {"Zr1": "1 O at 2.26 Å, 3 P (2 at 2.71 and 1 at 3.35 Å) and 12 Zr at 3.18 to 3.62 Å", "Zr2": "3 P (2 at 2.67 and 1 at 2.81 Å) and 11 Zr at 3.09 to 3.62 Å", "Zr3": "2 O at 2.34 Å (98° apart), 3 P (2 at 2.69 and 1 at 2.84 Å) and 11 Zr at 3.07 to 3.62 Å", "P": "9 Zr (8 at 2.67 to 2.84 and 1 at 3.35 Å)", "O": "6 Zr (2 at 2.26 and 4 at 2.34 Å) [OZr₆ octahedron, angles 82 to 98°]"}, "lowest_mixture_of_other_formulas": [{"formula": "Zr3P", "space_group": "P4_2/n", "share_of_atoms": 0.533, "formation_energy_eV_per_atom": -0.944, "structure_is_from": "the Materials Project"}, {"formula": "Zr7P4", "space_group": "C2/m", "share_of_atoms": 0.244, "formation_energy_eV_per_atom": -1.286, "structure_is_from": "the Materials Project"}, {"formula": "ZrO", "space_group": "P-62m", "share_of_atoms": 0.222, "formation_energy_eV_per_atom": -2.905, "structure_is_by_analogy": true}], "energy_above_that_mixture_meV_per_atom": 24}, "notes_on_the_results": {"notes": ["Through its 3 P and 1 O, Zr1 shares edges with 6 Zr, and corners with 17 Zr (Zr–P/O–Zr 63 to 180°). Through its 3 P, Zr2 shares edges with 4 Zr, and corners with 16 Zr (Zr–P–Zr 63 to 140°). Through its 3 P and 2 O, Zr3 shares edges with 11 Zr, and corners with 12 Zr (Zr–O/P–Zr 118 to 180°).", "No lower state came from starting with parallel or opposed spins."]}, "run_times": {"relaxation_and_ground_state": ["r²SCAN single point, 9 runs: from 10 s (9 atoms, 240 k-points, light settings) to 37 s (18 atoms, 120 k-points, spin-polarised, light settings) on 4 vCPUs, summing to 2.8 min.", "r²SCAN single point, 4 runs: from 8 s (9 atoms, 240 k-points, spin-polarised, light settings) to 15 s (18 atoms, 120 k-points, spin-polarised, light settings) on 16 vCPUs (AMD EPYC), summing to 42 s.", "r²SCAN relaxation (9 atoms, 288 k-points, 6 steps): 20 s on 4 vCPUs (Intel Xeon 6975P-C).", "r²SCAN single point with band energies (9 atoms, 288 k-points, bands at 348 k-points): 51 s on 4 vCPUs (Intel Xeon Platinum 8259CL).", "Together these used 27 vCPU-minutes."]}}